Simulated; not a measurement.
{"formula": "La2Pd3Al4Sn", "space_group": "P-4m2", "property": "relaxed structure and formation energy", "method": {"name": "r²SCAN", "program": "dft", "known_error": "On alloys and other crystals with few anions or none in our tests, it missed measured formation enthalpies by 0.05 eV per atom and volumes by 1.5% on average. Its competing phases and elements may have used any of our builds. Put on one zero, their energies agreed within 0.13 meV per atom in nine of ten, but about one magnetic run in fifty ended in another state."}, "notes": ["A learned potential took the relaxation's first steps, and DFT finished it. No distortion of lower symmetry was looked for, except any that an order of spins or orbitals brings, so the crystal may be unstable against one.", "The values with spin–orbit coupling rest on a further run, with no atom moved. All the others leave it out.", "The hull is built from a list of measured and predicted phases of these elements, in the same method. Most of those were relaxed by a learned potential and then loosely by DFT, which in a few left the potential's cell as it was.", "In our tests the cohesive energies of 22 transition metals missed by 0.4 eV per atom on average, and a compound carries its elements' errors in proportion.", "The states at the Fermi level are averaged over about 0.1 eV.", "A label such as Pd1 counts that element's sites, in the structure's order.", "The formation energy is relative to double hcp La, fcc Pd (ferromagnetic in r²SCAN, unlike the real metal; the moments lower that metal by about 10 meV per Pd atom), fcc Al and grey Sn.", "Our list of phases has no other structure of this formula, so none was compared.", "r²SCAN puts grey tin, the reference for Sn, about 0.1 eV per atom too far below white tin, the metal (against the real difference in Mehl et al., arXiv:2010.07168). So a metal's formation energy can be about 0.1 eV too high for each Sn atom, as our fit to measured intermetallics also finds, with a wide scatter. That changes its energy above the hull only where elemental Sn is a competing phase."], "structure": {"cell": {"a": 4.39, "c": 10.694}, "sites": [["La", "2g", 0, 0.5, 0.2582], ["Pd", "1a", 0, 0, 0], ["Pd", "2g", 0, 0.5, 0.621], ["Al", "1c", 0.5, 0.5, 0.5], ["Al", "1d", 0, 0, 0.5], ["Al", "2g", 0, 0.5, 0.8513], ["Sn", "1b", 0.5, 0.5, 0]], "relaxed_in": "r²SCAN", "before_relaxation": {"source": "a calculated one from the Alexandria database", "space_group": "P-4m2", "cell": {"a": 4.398, "c": 10.763}, "sites": [["La", "2g", 0, 0.5, 0.2589], ["Pd", "1a", 0, 0, 0], ["Pd", "2g", 0, 0.5, 0.6214], ["Al", "1c", 0.5, 0.5, 0.5], ["Al", "1d", 0, 0, 0.5], ["Al", "2g", 0, 0.5, 0.8506], ["Sn", "1b", 0.5, 0.5, 0]]}}, "values": {"formation_energy_eV_per_atom": -0.809, "energy_above_hull_meV_per_atom": 87, "cohesive_energy_eV_per_atom": 4.59, "band_gap_eV": 0.0, "states_at_fermi_level_per_eV_per_atom": 0.59, "unenhanced_sommerfeld_coefficient_mJ_per_K2_per_mol_of_atoms": 1.38, "density_g_per_cm3": 6.64, "volume_Å3_per_atom": 20.61, "magnetic_order": "none", "formation_energy_with_spin_orbit_eV_per_atom": -0.808, "band_gap_with_spin_orbit_eV": 0.0, "states_at_fermi_level_with_spin_orbit_per_eV_per_atom": 0.59, "dimensions_of_bonding": 3, "is_polar": false, "nearest_neighbours_Å": {"Pd–Al": 2.46, "Al–Sn": 2.71, "La–Al": 3.32}, "neighbours": {"La": "8 Al (4 at 3.32 and 4 at 3.39 Å), 6 Pd (4 at 3.36 and 2 at 3.53 Å) and 2 Sn at 3.53 Å", "Pd1": "4 Al at 2.71 Å, 4 Sn at 3.10 Å and 4 La at 3.53 Å [distorted cuboctahedron]", "Pd2": "5 Al (1 at 2.46 and 4 at 2.55 Å) and 4 La at 3.36 Å", "Al1 and Al2": "4 Pd at 2.55 Å, 4 Al at 3.10 Å and 4 La at 3.39 Å", "Al3": "3 Pd (1 at 2.46 and 2 at 2.71 Å), 2 Sn at 2.71 Å and 4 La at 3.32 Å", "Sn": "4 Al at 2.71 Å, 4 Pd at 3.10 Å and 4 La at 3.53 Å [distorted cuboctahedron]"}, "lowest_mixture_of_other_formulas": [{"formula": "LaPd2Al3", "space_group": "P6/mmm", "share_of_atoms": 0.6, "formation_energy_eV_per_atom": -0.877, "structure_is_from": "the Materials Project"}, {"formula": "PdAl", "space_group": "P2_13", "share_of_atoms": 0.2, "formation_energy_eV_per_atom": -0.926, "structure_is_from": "the Materials Project"}, {"formula": "LaSn", "space_group": "Cmcm", "share_of_atoms": 0.2, "formation_energy_eV_per_atom": -0.919, "structure_is_from": "the Materials Project"}], "energy_above_that_mixture_meV_per_atom": 87}, "notes_on_the_results": {"notes": ["No lower state came from starting with parallel or opposed spins."]}, "run_times": {"relaxation_and_ground_state": ["The learned potential PET-MAD, first guess at the structure, which DFT may not use (10 atoms): 12 s on 4 vCPUs (Intel Xeon).", "r²SCAN single point, 8 runs (10 atoms): from 9 s (192 k-points, light settings) to 34 s (192 k-points, spin-polarised, light settings) on 4 vCPUs, summing to 2.6 min.", "r²SCAN single point, 4 runs (20 atoms, spin-polarised, light settings): from 14 s (98 k-points) to 31 s (96 k-points) on 16 vCPUs (AMD EPYC), summing to 78 s.", "r²SCAN relaxation, 2 runs (10 atoms, 5 steps): 10 s (196 k-points) and 12 s (432 k-points) on 16 vCPUs (AMD EPYC).", "r²SCAN single point with band energies (10 atoms, 256 k-points, bands at 121 k-points): 12 s on 16 vCPUs (AMD EPYC).", "r²SCAN single point with density of states (10 atoms, 147 k-points, 1,176-point k-mesh for the density of states): 14 s on 16 vCPUs (Intel Xeon).", "r²SCAN+SOC single point with density of states (10 atoms, 147 k-points, 1,176-point k-mesh for the density of states): 21 s on 16 vCPUs (AMD EPYC).", "Together these used 50 vCPU-minutes."]}}